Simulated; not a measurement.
{"compound": "Ga2(C6H9F3NO)2(Me)4", "formula": "C16H30F6Ga2N2O2", "g_per_mol": 535.9, "ligands_with_charges_guessed_from_their_bond_lengths": {"C6H9F3NO": "CC(C)(C)N=C([O-])C(F)(F)F, bound by 1 N and 1 O to 2 metal atoms in the start", "Me": "[CH3-], bound by 1 C in the start"}, "crystal": "This packing is hypothetical. The start is the measured structure of Al2(C6H9F3NO)2(Me)4 (at 293 K, Bor-Hunn Huang et al., 2002, doi:10.1021/ic011072+; COD 4327515), with its Al replaced by Ga. A real crystal of the compound, if there is one, may pack or join in another way, which would probably make it less volatile. Some of its sites were disordered, and only one of each was kept. As it's used here, it's in P2_1/c and is made of molecules, with 2 C16H30F6Ga2N2O2 in a primitive cell.", "method": "Plane-wave PAW DFT in VASP 6.6.1, at 520 eV, without spin–orbit coupling. rev-vdW-DF2 relaxed the crystal, with its cell and in its starting symmetry unless a mode at Γ proved clearly unstable, and the free molecule. r²SCAN-D4, r²SCAN+rVV10 and, in all but the dearest crystals, PBE0-D4 are single points on those structures. The compound is taken to stay this crystal and to evaporate whole: melting, other crystal forms, the loss of a ligand and decomposition weren't calculated, so a value doesn't show that it can be sublimed. Each molecule is in a cube that keeps it over 9 Å from its images, with a dipole correction. The crystal's k-mesh is 3×2×1 for its energies, in a primitive cell of 6.6×11.4×15.2 Å, and repeats over at least 10.5 Å for its relaxation. PBE0's exact exchange is cut off at 7 Å in both phases. No other size of molecule was tried in the vapour. Its vibrations weren't calculated, so it has no vapour pressure, and the crystal's stability is untested.", "known_errors": ["In a check against measurements, rev-vdW-DF2 met our marks for enthalpies and temperatures, but missed our mark for changes between like compounds. They're mostly halides, carbonyls, cyclopentadienyls and β-diketonates, with no amide or alkoxide. Some vibrations, single points and gases' shapes were redone after its first scores.", "On 69 measured crystals the enthalpy's mean error was 13% in rev-vdW-DF2, 13% in r²SCAN-D4, 19% in r²SCAN+rVV10 and 11% in PBE0-D4, with biases of +8%, +3%, +17% and +3%. Part of that is the measurements', as two of one compound differ by 13% on average, in the 39 that have several. In rev-vdW-DF2 the change between 92 like pairs was off by 14 kJ/mol (81% of its mean size), with the right sign in 40 of the 53 changes of 10 kJ/mol or more.", "On 29, the kelvins at which a measured pressure is reached were off by 8%, 12%, 8% and 12%, in that order of methods, and the pressures by a mean 1.0, 1.6, 1.0 and 1.7 powers of ten. For the 16 metal-organics, hypothetical packings included, log10 of the calculated pressure over the measured one averaged +1.2, +1.9, +0.1 and +2.4, and 9 M(acac)3's entropies of sublimation were 12 to 20% too high, which r²SCAN+rVV10's high enthalpies offset.", "Hypothetical packings were off by 24% in 25 enthalpies and 15% in 6 temperatures, in rev-vdW-DF2. The worst temperature, ZrBr4's, was off by -44%.", "A second DFT program, our DFT code, repeated 44 early crystals' static energies on the same structures. It differed by a mean 1.5% in r²SCAN+rVV10, but was always lower in rev-vdW-DF2: by 4 to 7% for compounds with carbon, and by up to 18% for halides.", "In small crystals, 680 eV (six tested) or finer grids (five) moved the static energies by 0.6% at most. Another 3 Å on the least vacuum and the mesh's least repeat (eleven) moved them by up to 0.3%, or 2% in SbI3. A larger cell for the vibrations moved six crystals' entropies by up to 1.6%, and their lowest optical modes by up to 7%, but in 39 whose first cell had forces of over 0.04 eV/Å it moved the entropy by up to 6%, and in 17 of those a low mode by 10 to 58%. ", "For a random 30 early molecules of over 35 atoms, a longer search of the gas's shapes, from another seed, gained at most 0.6 kJ/mol (0.3% of the static energy). "], "spin": {"net_unpaired_electrons": "0", "about": "No other spin of the crystal's own molecule was calculated. The monomer's spin was chosen separately."}, "sublimation": [{"change": "Ga2(C6H9F3NO)2(Me)4, crystal → Ga2(C6H9F3NO)2(Me)4, gas", "static_energy_kJ_per_mol": {"rev-vdW-DF2": 123.6, "r²SCAN-D4": 111.5, "r²SCAN+rVV10": 131.6, "PBE0-D4": 106.4, "range": "25.2 kJ/mol, 21% of their mean size"}, "enthalpy_at_298_K_kJ_per_mol_guessed_as_2RT_less": {"rev-vdW-DF2": 118.7, "r²SCAN-D4": 106.5, "r²SCAN+rVV10": 126.6, "PBE0-D4": 101.4, "range": "25.2 kJ/mol, 22% of their mean size"}}, {"change": "1/2 Ga2(C6H9F3NO)2(Me)4, crystal → GaC8F3H15NO (the monomer), gas", "static_energy_kJ_per_mol": {"rev-vdW-DF2": 84.6, "r²SCAN-D4": 82.1, "r²SCAN+rVV10": 93.7, "PBE0-D4": 79.2, "range": "14.5 kJ/mol, 17% of their mean size"}, "enthalpy_at_298_K_kJ_per_mol_guessed_as_2RT_less": {"rev-vdW-DF2": 79.7, "r²SCAN-D4": 77.2, "r²SCAN+rVV10": 88.8, "PBE0-D4": 74.2, "range": "14.6 kJ/mol, 18% of their mean size"}}], "parts_of_the_first_static_energy_kJ_per_mol": {"parting_the_rigid_molecules_in_rev-vdW-DF2": 130.6, "their_relaxing_in_the_gas_in_rev-vdW-DF2": -7.0, "the_D4_term_of_r²SCAN-D4": 80.7, "the_D4_term_of_PBE0-D4": 128.0}, "in_rev-vdW-DF2": {"mean_bonds_Å": {"relaxed_crystal": {"Ga–N": 2.165, "Ga–O": 2.31, "Ga–C": 1.959}, "gas": {"Ga–N": 2.19, "Ga–O": 2.267, "Ga–C": 1.958}}, "crystal": {"density_g_per_cm3": 1.591, "short_contacts_between_molecules_Å": {"H···H": 2.23, "C···H": 2.87, "N···H": 2.85, "Ga···F": 3.9}, "space_group": "P2_1/c", "hall_symbol": "-P 2ybc", "cell_Å_and_degrees": [6.576, 15.19, 12.124, 90.0, 112.541, 90.0], "fractional_sites": "Ga 0.7601 0.4472 0.8712; F 0.5467 0.7545 0.8403; F 0.8569 0.7353 0.9929; F 0.8565 0.7429 0.8120; O 0.8829 0.5682 0.9460; N 0.5733 0.5629 0.7861; C 0.7217 0.6106 0.8655; C 0.7432 0.7113 0.8775; C 0.3215 0.4950 0.6087; C 0.4391 0.6503 0.5977; C 0.1852 0.6149 0.7049; C 0.3814 0.5832 0.6759; C 0.6042 0.3905 0.9609; C 0.9003 0.4075 0.7634; H 0.4621 0.4691 0.5907; H 0.1825 0.5041 0.5227; H 0.2739 0.4458 0.6612; H 0.4698 0.7162 0.6378; H 0.3008 0.6558 0.5105; H 0.5861 0.6291 0.5820; H 0.1489 0.5676 0.7636; H 0.0384 0.6209 0.6214; H 0.2166 0.6795 0.7490; H 0.6955 0.3320 0.0076; H 0.4374 0.3703 0.9012; H 0.5908 0.4367 0.0276; H 0.8285 0.3446 0.7216; H 0.0773 0.3975 0.8143; H 0.8778 0.4562 0.6925"}, "gas": {"Ga2(C6H9F3NO)2(Me)4": {"search": "The learned potential OrbMol-v2 relaxed 24 shaken starts, with any groups turned, and no other isomer tried. DFT relaxed the shape that it has in the crystal's start, and the potential's lowest. The second ended lower, by 0.7 kJ/mol.", "ligand_atoms_at_bonding_distance": "Ga has 2 C and 1 N and 2 O (×2)", "dipole_D": 1.09, "structure_Å": "Ga -1.771 0.037 0.534; Ga 1.747 0.016 -0.609; F 0.501 3.353 3.168; F 1.687 2.929 1.381; F 0.020 4.345 1.258; F -0.743 -2.750 -3.514; F -1.746 -2.798 -1.567; F -0.118 -4.198 -1.973; O -0.081 1.240 0.489; O -0.084 -0.875 -1.005; N -1.708 1.753 1.894; N 1.751 -1.847 -1.761; C -0.527 2.021 1.434; C 0.461 -1.876 -1.639; C 0.425 3.167 1.817; C -0.540 -2.915 -2.174; C -3.972 1.815 2.664; C -2.595 3.881 2.909; C -2.090 1.833 4.317; C 4.015 -1.909 -2.531; C 3.031 -3.907 -1.384; C 2.328 -3.292 -3.742; C -2.556 2.346 2.944; C 2.742 -2.757 -2.363; C -1.516 -1.467 1.765; C -2.978 0.565 -0.910; C 2.072 1.433 -1.916; C 2.443 -0.577 1.126; H -3.981 0.714 2.668; H -4.330 2.163 1.683; H -4.671 2.169 3.436; H -1.651 4.337 3.231; H -3.384 4.236 3.589; H -2.833 4.239 1.895; H -2.079 0.733 4.330; H -2.781 2.182 5.101; H -1.082 2.195 4.558; H 4.336 -1.496 -1.562; H 4.833 -2.526 -2.931; H 3.836 -1.074 -3.224; H 2.146 -4.541 -1.240; H 3.848 -4.534 -1.773; H 3.338 -3.508 -0.405; H 2.028 -2.465 -4.404; H 3.187 -3.803 -4.202; H 1.505 -4.015 -3.686; H -1.447 -2.417 1.218; H -2.356 -1.533 2.474; H -0.590 -1.319 2.342; H -4.006 0.686 -0.538; H -2.978 -0.193 -1.704; H -2.645 1.523 -1.334; H 1.968 2.419 -1.444; H 3.083 1.350 -2.342; H 1.340 1.352 -2.733; H 2.432 0.244 1.856; H 1.825 -1.403 1.508; H 3.477 -0.939 1.023"}, "GaC8F3H15NO (the monomer)": {"search": "The learned potential OrbMol-v2 relaxed 32 shaken starts, with its groups turned and its ligands swung about the metal. DFT relaxed the shape that it has in the crystal's start, and the potential's lowest. They ended within 0.3 kJ/mol. A longer search with the potential, from another seed, then proposed a form. DFT relaxed that, which gained under 0.3 kJ/mol, if anything.", "net_unpaired_electrons": 0, "ligand_atoms_at_bonding_distance": "Ga has 2 C and 1 N and 1 O", "dipole_D": 3.51, "structure_Å": "Ga -1.799 0.422 0.344; F 2.833 0.453 -0.555; F 2.518 1.536 1.318; F 2.587 -0.655 1.334; O -0.061 1.139 1.214; N -0.049 -0.374 -0.404; C 0.627 0.376 0.431; C 2.153 0.434 0.631; C 0.712 -0.567 -2.737; C -0.975 -2.127 -1.740; C 1.414 -2.319 -1.043; C 0.314 -1.335 -1.465; C -2.504 1.792 -0.867; C -2.642 -0.817 1.605; H -0.094 0.120 -3.037; H 0.887 -1.274 -3.562; H 1.628 0.017 -2.580; H -1.290 -2.682 -0.842; H -0.815 -2.847 -2.555; H -1.791 -1.450 -2.040; H 2.395 -1.840 -0.950; H 1.500 -3.109 -1.804; H 1.160 -2.795 -0.083; H -3.113 1.333 -1.659; H -1.677 2.346 -1.334; H -3.140 2.503 -0.321; H -1.875 -1.401 2.133; H -3.315 -1.510 1.079; H -3.237 -0.265 2.348"}}}, "run_times": ["r²SCAN single point on a molecule, to choose its spin, in VASP, 2 runs (29 to 58 atoms): 58 to 98 s each on 16 vCPUs (AMD EPYC, Intel Xeon).", "rev-vdW-DF2 relaxation of a crystal and its cell in VASP (116 atoms): 2,024 s on 16 vCPUs (Intel Xeon).", "single points on a crystal, up to r²SCAN+rVV10, in VASP (116 atoms): 1,662 s on 16 vCPUs (AMD EPYC).", "single points on a crystal, up to PBE0, in VASP (116 atoms): 6,502 s on 16 vCPUs (Intel Xeon).", "rev-vdW-DF2 single point on a molecule in its crystal's shape, in VASP (58 atoms): 237 s on 16 vCPUs (AMD EPYC).", "a search of a molecule's shapes, with the learned potential OrbMol-v2, 3 runs (29 to 58 atoms): 55 to 112 s each on 8 vCPUs (Intel Xeon).", "rev-vdW-DF2 relaxation of a molecule in VASP, 5 runs (29 to 58 atoms): 571 to 2,027 s each on 16 vCPUs (AMD EPYC).", "single points on a molecule, up to r²SCAN+rVV10, in VASP, 2 runs (29 to 58 atoms): 252 to 721 s each on 16 vCPUs (AMD EPYC).", "single points on a molecule, up to PBE0, in VASP, 2 runs (29 to 58 atoms): 158 to 1,537 s each on 16 vCPUs (AMD EPYC)."]}